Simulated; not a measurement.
{"formula": "NiRh2Al3", "space_group": "P4/mmm", "property": "Bader charges", "method": {"name": "r²SCAN, with Bader's analysis of the density", "program": "our DFT code", "known_error": "In our tests on over 100 crystals, our DFT code's and VASP's mean charges of an element differed by 0.01 e in the median, and by about 0.3 e at most, in perchlorates, where our DFT code's match a calculation with all the electrons."}, "notes": ["Sites are numbered by element in the order of the structure's list, and are given only where an element's atoms differ by 0.05 e or more.", "A Bader charge is not an oxidation state: in a salt it's usually smaller, and in an alloy it also counts how the atoms share the space.", "Our own script averages the atoms' charges, and gives any maximum of the density on a bond between two like atoms of a non-metal or metalloid to those atoms.", "Electrons between the atoms, as in an electride, count as an atom's unless the density has a maximum there."], "values": {"mean_charges_e": {"Ni": -1.7, "Rh": -2.15, "Al": 2.0}, "charges_of_unlike_sites_e": {"Al1": 2.1, "Al2": 1.95}, "mean_basin_volumes_Å3": {"Ni": 17.4, "Rh": 21.6, "Al": 5.3}}, "structure": {"cell": {"a": 2.96, "c": 8.731}, "sites": [["Ni", "1a", 0, 0, 0], ["Rh", "2g", 0, 0, 0.3281], ["Al", "1d", 0.5, 0.5, 0.5], ["Al", "2h", 0.5, 0.5, 0.1564]], "relaxed_in": "r²SCAN", "starting_structure": "a calculated one from the Alexandria database"}, "ground_state": {"method": "r²SCAN", "program": "our DFT code", "energy_above_hull_meV_per_atom": 18, "magnetic_order": "none"}, "run_times": {"this_property": ["Our DFT code, r²SCAN single point with Bader charges (6 atoms, 1,152 k-points): 15 s on 4 vCPUs (AMD EPYC)."]}}